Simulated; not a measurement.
{"formula": "Hf3Zr", "space_group": "P6_3/mmc", "property": "optical response and colour of a metal", "method": {"name": "r²SCAN", "program": "dft", "known_error": "In our tests on 21 metals, its reflectance near 633 nm missed the measured one by 4 percentage points in the median, but by 19 to 28 in copper, TiN and AuAl₂, and in an earlier test by 38 in VN."}, "notes": ["The spectrum is that of independent particles, without local fields or spin–orbit coupling. The free electrons' damping isn't calculated, but taken as 0.1 eV. The transitions between bands are smeared by 0.1 eV, and their lifetimes, which would smooth peaks and dips, are left out.", "A reflectance is a flat surface's at normal incidence, and the colour is that of its mirror reflection in daylight. They and ε are means over polarisations. The film is free-standing and has that mean ε, and the sunlight is AM1.5G. The sphere is far smaller than the wavelength, and a value for a range is a mean over photon energy. The dip is the lowest clear local minimum from 390 to 750 nm, and its place is only rough.", "The lowest plasmon is taken as the first energy at which ε₁ rises through zero with an ε₂ under 2, or under 5 if that zero is sharp. The strongest peak of energy loss can lie far higher. Over 8 eV ε₁ often grazes zero, so the plasmon can be many eV wide, and another zero could have counted. Its energy hasn't been tested against measurement."], "values": {"unscreened_plasma_energy_of_free_electrons_eV": 4.04, "least_unscreened_plasma_energy_over_polarisations_eV": 3.92, "polarisation_of_plasmon_and_onset": "none, as they are those of the mean ε", "lowest_plasmon_eV": 9.12, "interband_onset_eV": null, "reflectance_percent": {"450 nm": 58, "550 nm": 60, "633 nm": 55, "650 nm": 55}, "permittivity_at_633_nm": {"ε1": 3.6, "ε2": 27}, "dip_in_reflectance": {"wavelength_nm": 650, "reflectance_percent": 55}, "interband_ε2": {"0.5 eV": 15, "0.75 eV": 35, "1 eV": 45, "1.25 eV": 30, "1.5 eV": 28, "2 eV": 27, "3 eV": 19, "5 eV": 6.5}, "colour_CIELAB": {"L*": 81, "a*": -4, "b*": 0, "C*": 4}, "sunlight_absorbed_by_an_opaque_piece_percent": 41, "daylight_through_a_10_nm_film_percent": 17, "width_of_hyperbolic_range_eV": 0.0, "absorption_of_a_small_sphere_in_water_um2_per_um3": {"400 to 700 nm": 11, "700 to 1350 nm": 4.2}, "mean_interband_ε2_from_800_to_2500_nm": 33}, "structure": {"cell": {"a": 6.419, "c": 5.074}, "sites": [["Hf", "6h", 0.834, 0.668, 0.25], ["Zr", "2c", "1/3", "2/3", 0.25]], "relaxed_in": "r²SCAN", "starting_structure": "a calculated one from the Alexandria database"}, "ground_state": {"method": "r²SCAN", "program": "dft", "energy_above_hull_meV_per_atom": 17, "magnetic_order": "none"}, "notes_on_the_results": {"notes": ["The free electrons' plasma energy is 4.04 eV (3.9 across c and 4.3 along c). The mean ε₁ first rises through zero at 0.57 eV, but with an ε₂ of 29 that is too damped to count as a plasmon. The lowest zero that is sharp, or has little loss, is the plasmon at 9.12 eV.", "Up to 8 eV, the mean ε₂ of the transitions between bands has a local peak of 51 at 0.9 eV. It is already over 1 at 0.3 eV, the lowest energy that is looked at, so no onset is given. A clear window, in which it stays under 1 just above the plasmon, is looked for only where the plasmon lies under 5 eV.", "At 633 nm, by axis, ε is 7.4 + 20i across c and −3.8 + 39i along c. Depending on the polarisation, it reflects 50% across c and 65% along c, a contrast of 16 points by the unrounded values.", "The absorption of a small sphere of it in water has no strong, clear peak between 0.5 and 5 eV, but rises to 80 μm² per μm³ by 5 eV. The sphere's plasmon needs ε₁ near −3.5 and a small ε₂.", "From 1.79 eV to 2.49 eV, ε₁ is negative for one polarisation and positive for another, and that is the widest of several such stretches. But to count as hyperbolic it has to be larger in size than ε₂ in both, and no such range is 0.05 eV wide. Within that stretch it comes nearest at 2.14 eV, where ε is 9.3 + 23i across c and −14 + 34i along c."]}, "run_times": {"this_property": ["r²SCAN single point with independent-particle optics (8 atoms, 441 k-points, 185 bands, k·p interpolation between the k-points): 2.6 min on 4 vCPUs (Intel Xeon)."]}}